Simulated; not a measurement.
{"formula": "Cs3Rb4KCl8", "space_group": "R-3m", "property": "relaxed structure and formation energy", "method": {"name": "r²SCAN+rVV10", "program": "dft"}, "notes": ["A learned potential took the relaxation's first steps, and DFT finished it. No distortion of lower symmetry was looked for, except any that an order of spins or orbitals brings, so the crystal may be unstable against one.", "The hull is built from a list of measured and predicted phases of these elements, in the same method. Most of those were relaxed by a learned potential and then loosely by DFT, which in a few left the potential's cell as it was.", "A label such as Rb1 counts that element's sites, in the structure's order.", "The formation energy is relative to bcc Cs, bcc Rb, bcc K and Cl₂ molecules.", "Our list of phases has no other structure of this formula, so none was compared.", "The gap of a halide in r²SCAN+rVV10 is typically 25 to 35% too narrow, by our tests."], "caution": "Some of these results are doubtful; see the notes after them.", "values": {"formation_energy_eV_per_atom": -2.276, "energy_above_hull_meV_per_atom": 29, "cohesive_energy_eV_per_atom": 3.34, "band_gap_eV": 5.44, "density_g_per_cm3": 2.99, "volume_Å3_per_atom": 36.96, "magnetic_order": "none", "dimensions_of_bonding": 3, "is_polar": false, "nearest_neighbours_Å": {"Rb–Cl": 3.25, "K–Cl": 3.27, "Cs–Cl": 3.4}, "neighbours": {"Cs": "6 Cl (4 at 3.40 and 2 at 3.41 Å) [CsCl₆ octahedron]", "Rb1": "6 Cl at 3.39 Å [RbCl₆ octahedron]", "Rb2": "6 Cl (2 at 3.25 and 4 at 3.26 Å) [RbCl₆ octahedron]", "K": "6 Cl at 3.27 Å [KCl₆ octahedron]", "Cl1": "3 Rb at 3.25 Å and 3 Cs at 3.41 Å", "Cl2": "3 Rb (2 at 3.26 and 1 at 3.39 Å), 1 K at 3.27 Å and 2 Cs at 3.40 Å"}, "lowest_mixture_of_other_formulas": [{"formula": "RbCl", "space_group": "Pm-3m", "share_of_atoms": 0.5, "formation_energy_eV_per_atom": -2.282, "structure_is_from": "the Materials Project"}, {"formula": "CsCl", "space_group": "Pm-3m", "share_of_atoms": 0.375, "formation_energy_eV_per_atom": -2.341, "structure_is_from": "the Materials Project"}, {"formula": "KCl", "space_group": "Fm-3m", "share_of_atoms": 0.125, "formation_energy_eV_per_atom": -2.288, "structure_is_from": "the Materials Project"}], "energy_above_that_mixture_meV_per_atom": 29}, "structure": {"cell": {"a": 9.415, "c": 23.108}, "sites": [["Cs", "9d", 0.5, 0, 0.5], ["Rb", "3a", 0, 0, 0], ["Rb", "9e", 0.5, 0, 0], ["K", "3b", 0, 0, 0.5], ["Cl", "6c", 0, 0, 0.2558], ["Cl", "18h", 0.1601, 0.8399, 0.5855]], "relaxed_in": "r²SCAN+rVV10", "before_relaxation": {"source": "a calculated one from the Alexandria database", "space_group": "R-3m", "cell": {"a": 9.627, "c": 23.577}, "sites": [["Cs", "9d", 0.5, 0, 0.5], ["Rb", "3a", 0, 0, 0], ["Rb", "9e", 0.5, 0, 0], ["K", "3b", 0, 0, 0.5], ["Cl", "6c", 0, 0, 0.2551], ["Cl", "18h", 0.1611, 0.8389, 0.585]]}}, "notes_on_the_results": {"notes": ["The RbCl in the mixture lies 5 meV per atom below its usual form, which is in space group Fm-3m (COD 9009736).", "No moments survive from a start with parallel spins.", "Whether the band gap is direct is left open, since the calculated cell is nearly 4 copies of a smaller one, whose bands it folds together."], "on_the_method": {"known_error": "On compounds with a large volume per atom in our tests, it missed measured formation enthalpies by 0.06 eV per atom and volumes by 1.7% on average. Its competing phases and elements may have used any of our builds. Put on one zero, their energies agreed within 0.13 meV per atom in nine of ten, but about one magnetic run in fifty ended in another state."}}, "run_times": {"relaxation_and_ground_state": ["The learned potential PET-MAD, first guess at the structure, which DFT may not use (16 atoms): 17 s on 4 vCPUs (AMD EPYC).", "r²SCAN+rVV10 single point (16 atoms, 16 k-points, spin-polarised): 15 s on 4 vCPUs (Intel Xeon).", "r²SCAN+rVV10 relaxation, 2 runs (16 atoms): 7 s (16 k-points, 5 steps) and 7 s (4×4×4 k-mesh, 2 steps) on 16 vCPUs.", "r²SCAN+rVV10 single point with band energies (16 atoms, 16 k-points, bands at 30 k-points): 27 s on 16 vCPUs (AMD EPYC).", "r²SCAN+rVV10 single point with band energies (16 atoms, 16 k-points, bands at 3 k-points): 6 s on 4 vCPUs (AMD EPYC).", "Together these used 13 vCPU-minutes."]}}